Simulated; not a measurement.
{"formula": "Sr2GeO4", "space_group": "P2_1/c", "property": "band gap", "method": {"name": "HSE06, without phonons or spin–orbit coupling, but for the values that name the coupling", "program": "dft"}, "structure": {"cell": {"a": 5.844, "b": 7.218, "c": 11.096, "beta": 116.92}, "sites": [["Sr", "4e", 0.0193, 0.0028, 0.3002], ["Sr", "4e", 0.2994, 0.6535, 0.571], ["Ge", "4e", 0.347, 0.217, 0.5821], ["O", "4e", 0.1437, 0.1693, 0.138], ["O", "4e", 0.2653, 0.1709, 0.9253], ["O", "4e", 0.2753, 0.5176, 0.061], ["O", "4e", 0.3269, 0.7472, 0.3081]], "relaxed_in": "r²SCAN", "starting_structure": "a calculated one from the Materials Project"}, "values": {"band_gap_eV": 5.52, "gap_type": "direct", "valence_top_at": "Γ", "conduction_bottom_at": "Γ", "least_direct_gap_eV": 5.52, "band_gap_with_spin_orbit_eV": 5.52}, "ground_state": {"method": "r²SCAN", "program": "dft", "energy_above_hull_meV_per_atom": 0, "band_gap_eV": 4.5, "magnetic_order": "none"}, "notes_on_the_results": {"notes": ["Spin–orbit coupling doesn't change the gap in r²SCAN on this structure, and so is taken not to change HSE06's."], "on_the_method": {"known_error": "In our tests on crystals other than halides to which it gave 4 to 6 eV, HSE06 missed 14 measured band gaps by 0.4 eV on average, nearly always too narrow, and 28 edges of absorption by as much, either way."}}, "run_times": {"this_property": ["HSE06 single point with band energies (28 atoms, 18 k-points, bands at 1 k-point): 1.8 min on 16 vCPUs (AMD EPYC).", "r²SCAN+SOC single point with band energies (28 atoms, 24 k-points, with a search for the band edges): 29 min on 16 vCPUs (AMD EPYC).", "Together these used 8.1 vCPU-hours.", "Of these, the runs added for a study of the band edges with spin–orbit coupling used 7.6 vCPU-hours."]}}